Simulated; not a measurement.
{"formula": "LaTaRu2", "space_group": "P4/mmm", "property": "orbital make-up of the electronic states", "method": {"name": "r²SCAN, with Löwdin's projections of the states", "program": "our DFT code", "known_error": "In our tests on 61 crystals, our DFT code and VASP agreed within 0.05 eV on a centre and 1 point on a share nine times in ten, but another choice of orbitals often changes a share by 10 to 60% of itself, and typically moves a centre by 0.1 eV, or by 0.3 for an early metal's d and 0.7 for a metal's p."}, "notes": ["Our DFT code projects the states on free atoms' orbitals, made orthogonal by Löwdin's method, and our own script averages over energy, so counts and shares are approximate.", "A shell's centre is the mean energy of the middle 80% of its filled states, over all its element's atoms, and its marks are the means around their 10% and 90% points. Its count includes its share of the bonds, so a formally empty shell has one too.", "Energies are from the Fermi level, and states are counted down to −12 eV, or −17 for La 5d and Ta 5d. A shell may have gaps between its marks, so its centre is a mean and needn't be a level. Weight in a distant band can pull a mark far out, and the centre too.", "Densities of states are of both spins, and are converged to about 5%, except beside narrow peaks and in dips. Those at the Fermi level are averaged over about 0.1 eV, so beside a steep edge they take in its tail.", "The rest of the states lies in shells that aren't named, such as most elements' outer s, or in no orbital, as between the atoms. Most metals' empty p shells aren't projected on, so their neighbours' counts and shares take in part of that weight.", "The d shell of La is wide enough to take in part of the neighbours' states, so its weight in the filled states and at the Fermi level can be too high.", "The f shell of La is empty in the free atom, so its count is mixed in from other states, and its weight in the filled states and at the Fermi level depends much on the projection.", "These states are calculated without spin–orbit coupling, which would split Ta 5d."], "structure": {"cell": {"a": 3.184, "c": 7.375}, "sites": [["La", "1a", 0, 0, 0], ["Ta", "1b", 0, 0, 0.5], ["Ru", "2h", 0.5, 0.5, 0.3001]], "relaxed_in": "r²SCAN", "starting_structure": "a calculated one from the Alexandria database"}, "values": {"filled_shells": {"La 5d": {"electrons_per_atom": 2.3, "centre_eV": -2.14, "lower_mark_eV": -5.0, "upper_mark_eV": -0.5}, "La 4f": {"electrons_per_atom": 0.3, "centre_eV": -1.38, "lower_mark_eV": -3.2, "upper_mark_eV": -0.2}, "Ta 5d": {"electrons_per_atom": 3.6, "centre_eV": -3.27, "lower_mark_eV": -4.7, "upper_mark_eV": -1.2}, "Ru 4d": {"electrons_per_atom": 7.3, "centre_eV": -2.41, "lower_mark_eV": -4.2, "upper_mark_eV": -0.9}}, "states_at_the_fermi_level_per_eV_per_atom": 0.77, "mean_states_per_eV_per_atom_in_ranges_from_the_fermi_level": {"−1.5 to 0 eV": 1.02, "−0.3 to 0 eV": 0.51, "0 to 0.3 eV": 0.96, "0 to 1.5 eV": 0.74}, "shares_at_the_fermi_level_percent": {"Ru 4d": 35, "La 5d": 27, "Ta 5d": 20, "La 4f": 5, "the rest": 14}, "states_at_the_fermi_level_per_eV_per_atom_of_its_element": {"La 5d": 0.83, "La 4f": 0.15, "Ta 5d": 0.6, "Ru 4d": 0.54}}, "ground_state": {"method": "r²SCAN", "program": "our DFT code", "energy_above_hull_meV_per_atom": 98, "magnetic_order": "none"}, "notes_on_the_results": {"notes": ["Within 1.5 eV of the Fermi level the density of states, per eV and atom and averaged over about 0.1 eV, is highest (1.51) at −1.25 eV. Within 1.5 eV of the Fermi level it is lowest (0.40) at +0.70 eV."]}, "run_times": {"this_property": ["Our DFT code, r²SCAN single point with density of states (4 atoms, 605 k-points, 3,969-point k-mesh for the density of states): 11 s on 4 vCPUs (AMD EPYC)."]}}